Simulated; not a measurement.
{"property": "adsorption energy", "adsorbate": "HI", "adsorbate_name": "hydrogen iodide", "adsorbate_formula": "HI", "surface": "amorphous SiO₂ with 4.1 OH per nm²", "series": ["Adsorption of the hydrogen halides on amorphous SiO₂ with 4.1 OH per nm², changing the halogen", "Adsorption of HI on hydroxylated amorphous oxides, changing the oxide", "Adsorption of HI on hydroxylated SiO₂, changing its form and face", "Adsorption of HI on the metals, nitrides and oxides that meet in selective deposition, changing the surface"], "definition": "The energy of the slab with one adsorbate, less those of the relaxed clean slab and the free adsorbate, so that a negative one means binding. It has no zero-point, thermal or spin–orbit term.", "method": "Plane-wave PAW DFT, with a dipole correction and Gaussian smearing of 0.01 eV, extrapolated to none. r²SCAN+rVV10 relaxed the slabs at a cutoff of 570 eV with the Γ point. rev-vdW-DF2, RPBE-D3, HSE06-D3 and ωB97M-V are self-consistent single points on those structures, at 510 eV (570 for ωB97M-V). D3 is the dftd3 library's, with zero damping for RPBE and Becke–Johnson damping for HSE06. The free adsorbate is in a box, at Γ. The DFT code's cutoffs are the middle of a smooth edge, and its single points have its search for lower electronic states. The slab's runs have no spin, and that with the adsorbate was tested for a magnetic state.", "slab": "The slab was cut from a glass that the learned potential PET-MAD-S 1.6 quenched from the melt, and that r²SCAN+rVV10 relaxed to zero stress. Its lower part is held, and the cut bonds there are capped with H or OH. That potential chose which silanols to condense, and annealed the top, and r²SCAN+rVV10 then chose among several forms. Its cell has 60 O, 29 Si and 12 H, and one adsorbate on one side, which is 0.69 per nm².", "search": "The learned potential PET-MAD with D3 proposed poses from 80 starts and 24 further moves. DFT took a few steps in 10 trials, and went on to relax 4. The search was for the whole molecule, and didn't look for its reactions, whose products may lie much lower. Starts were put in contact, so a barrier may lie between the gas and a structure here.", "known_errors": "Against 14 measured energies of small molecules on hydroxylated silica, r²SCAN+rVV10 failed our check. It missed them by 0.51 eV on average (95% of their mean), mostly binding too strongly, and changes between like cases by 0.30 eV (326%). The other methods' errors in the energies were 83% in rev-vdW-DF2, 78% in RPBE-D3, 101% in HSE06-D3 and 93% in ωB97M-V. All but one of those cases set a powder against the best site of a small patch of glass, which has deep hollows and strained Si. They leave out additions across a Si–O bond, by a rule made after the first results. On quartz, the one crystal, r²SCAN+rVV10's error was 5%. None of those adsorbates had I. In 76 adsorptions of molecules on silicon and, less often, its oxide and nitride, mostly weak ones, the mean differences from our values corrected to CCSD(T) were 8% (0.05 eV) for r²SCAN+rVV10, 10% for rev-vdW-DF2, 12% for ωB97M-V, 15% for RPBE-D3 and 17% for HSE06-D3. In 70 random cases, two searches that were at least as thorough as this one differed by over 0.05 eV in five (by up to 1.2 eV, or about 50%), and in a sixth only one of them found a minimum with the molecule whole. So a lower structure is missed in a few per cent or more. In 25 cases, 1.3 to 2 times the area moved the energy by 0.02 eV on average (1%), and 0.19 at most. In 27 cases on nine crystalline faces, a slab half as thick again moved it by 0.01 eV on average (1%) and 0.08 at most, but on rutile TiO₂(110) the thickness moved it by up to 0.3 eV (12%). ", "notes": ["This is one patch of 1.5 nm² of one glass, whose sites differ from each other and from other patches'. It has strained small rings, and hollows about 5 Å deep.", "The energies here count from a higher, metastable form."], "adsorption_energy_eV": {"r²SCAN+rVV10": -0.43, "rev-vdW-DF2": -0.41, "RPBE-D3": -0.43, "HSE06-D3": -0.53, "ωB97M-V": -0.39}, "agreement": "The 5 functionals agree on the sign. They span 0.14 eV, or 33% of r²SCAN+rVV10's value.", "in_r²SCAN+rVV10": {"geometry": {"about": "A bond here is a distance within 0.4 Å of the sum of two covalent radii, or 0.3 Å with H.", "binding": "No atom of it is within bonding distance of the surface. It donates 1 hydrogen bond and accepts 1 hydrogen bond.", "hydrogen_bonds_ang": [{"adsorbate I–H···O": 1.9}, {"surface O–H···I": 2.63}], "height_of_its_lowest_I_over_the_outermost_O_ang": -0.13, "its_most_changed_bonds_free_and_adsorbed_ang": {"I–H": [[1.612, 1.637]]}, "largest_move_in_the_slab_but_for_H_ang": {"O": 0.06}, "shortest_distance_to_its_periodic_images_ang": 10.88}, "parts_of_the_energy_eV": {"straining_the_slab": 0.02, "straining_the_adsorbate": 0.01, "joining_the_two_in_those_shapes": -0.46}, "rVV10's_term_within_the_whole_eV": -0.16, "bader_charges_e": {"net_on_the_adsorbate's_atoms": 0.03, "at_its_closest_bonds_before_and_after": {"adsorbate H": [-0.06, 0.05], "surface O (which had bonds to 1 H and 1 Si)": [-1.44, -1.43], "surface H (which had bonds to 1 O)": [0.62, 0.61], "adsorbate I": [0.06, -0.02]}}, "dipole_of_the_free_adsorbate_debye": 0.48, "shift_of_the_vacuum_level_on_adsorption_eV": 0.04, "vibrations": {"about": "Harmonic and unscaled. The slab is fixed. Modes against the surface are rough, and those under 100 cm⁻¹ aren't listed.", "free_per_cm": [2319], "adsorbed_per_cm": [2075, 403, 354], "change_of_zero_point_energy_on_adsorption_eV": 0.04}, "other_relaxed_structures": [{"binding": "No atom of it is within bonding distance of the surface. It accepts 1 hydrogen bond.", "energy_from_the_same_zero_eV": -0.43}, {"binding": "No atom of it is within bonding distance of the surface, and it has no ordinary hydrogen bond.", "energy_from_the_same_zero_eV": -0.36}], "structure": {"about": "In Å, from the slab's nearest atom, with z along the outward normal.", "cell_ang": [[12.048, 0.0, 0.0], [-0.184, 12.041, 0.0], [0.0, 0.0, 28.0]], "adsorbate": ["I 2.71 2.25 0.31", "H 1.49 1.17 0.12"], "nearest_atoms_of_the_slab": ["O 0.00 0.00 0.00", "H -0.15 -0.52 0.79", "H 0.65 3.88 0.27", "Si -0.96 -0.23 -1.30", "O -0.51 0.91 -2.34", "O -0.14 4.44 0.12", "O 2.51 3.68 -3.13", "O 2.75 1.01 -3.53", "O -0.69 -1.74 -1.88", "O 1.32 -1.16 -3.37"]}}, "orbital_levels_from_the_vacuum_eV": {"about": "A thin slab's edges differ from a thick crystal's, and may be those of either face. An empty level within 1.2 eV of the vacuum is left out.", "r²SCAN+rVV10": {"clean_slab_over_the_whole_zone": {"highest_filled": -8.15, "lowest_empty": -1.94}, "free_adsorbate": {"highest_filled": -7.08, "lowest_empty": -1.46}, "with_the_adsorbate_on_the_mesh": {"highest_filled": -7.29, "lowest_empty": -1.98, "shares_of_those_on_the_adsorbate": [0.94, 0.05]}}, "HSE06": {"clean_slab_over_the_whole_zone": {"highest_filled": -9.09, "lowest_empty": -1.75}, "free_adsorbate": {"highest_filled": -7.58, "lowest_empty": -1.39}, "with_the_adsorbate_on_the_mesh": {"highest_filled": -7.76, "lowest_empty": -1.79, "shares_of_those_on_the_adsorbate": [0.94, 0.06]}}}, "runs_below": "They are those on the slab with its adsorbate, and any that ran out of memory. The references' had like inputs, and are left out with their warnings. The first steps were stopped after six on purpose, which the DFT code can call a failure.", "run_times": ["search for poses with the learned potential PET-MAD-S 1.6.0 and D3 (103 atoms): 697 s on 16 vCPUs (Intel Xeon).", "r²SCAN+rVV10 first steps from several poses in the DFT code, 3 runs (103 atoms): 117 to 220 s each on 8 vCPUs (AMD EPYC).", "r²SCAN+rVV10 relaxation, 4 runs (103 atoms): 44 to 92 s each on 8 vCPUs (AMD EPYC).", "r²SCAN+rVV10 forces at displaced structures, for vibrations, in the DFT code (103 atoms): 360 s on 8 vCPUs (Intel Xeon).", "r²SCAN+rVV10 single point, 3 runs (103 atoms): 83 to 137 s each on 8 vCPUs (AMD EPYC).", "rev-vdW-DF2 and RPBE single points (103 atoms): 27 s on 8 vCPUs (AMD EPYC).", "HSE06 single point (103 atoms): 12 s on one H200.", "ωB97M-V single point (103 atoms): 16 s on one H200."]}